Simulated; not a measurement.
{"formula": "NH4Be2(BO3)F2", "space_group": "R3", "property": "infrared spectrum", "method": {"name": "r²SCAN+rVV10, from the harmonic vibrations at Γ and the Born charges, with the response to a field in r²SCAN", "program": "dft", "known_error": "In our tests of r²SCAN on 200 measured infrared and Raman lines of 41 crystals, half of the frequencies were within 1.6% and nine in ten within 7%, soft ones worst, but no intensity was compared with a measurement."}, "notes": ["By symmetry, the optical modes are 12A + 12E, seen in both Raman and infrared spectra.", "Only a few kinds of bond are examined in naming a mode's motion, so it may also stretch others.", "The lines are at their harmonic, transverse frequencies. Stability away from Γ wasn't calculated. Intensities are areas, averaged over directions and for a mole of the formula as it's written. A relative one has the largest as 100. Brackets give the direction of the field that is absorbed. Only the main shares of the kinetic energy are given.", "Harmonic stretches of bonds to H lie several per cent above the real ones.", "The remaining notes are on the crystal's structure and ground state.", "The gap in r²SCAN+rVV10 is typically 20 to 30% too narrow, by our tests."], "caution": "Some of these results are doubtful; see the notes after them.", "structure": {"cell": {"a": 4.439, "c": 18.847}, "sites": [["N", "3a", 0, 0, 0], ["H", "3a", 0, 0, 0.0538], ["H", "9b", 0.08, 0.5424, 0.6493], ["Be", "3a", 0, 0, 0.1939], ["Be", "3a", 0, 0, 0.8011], ["B", "3a", 0, 0, 0.4986], ["O", "9b", 0.025, 0.6679, 0.1653], ["F", "3a", 0, 0, 0.2762], ["F", "3a", 0, 0, 0.7213]], "relaxed_in": "r²SCAN+rVV10", "starting_structure": "a calculated one from the Open Quantum Materials Database"}, "values": {"infrared_active_lines": 24, "strongest_line_cm-1": 1303, "its_intensity_km_per_mol": 2126, "total_intensity_km_per_mol": 8971, "highest_polar_longitudinal_frequency_cm-1": 3562, "lines": [{"frequency_cm-1": 94, "symmetry": "E (⊥ c)", "relative_intensity": 0, "raman_active": true, "kinetic_energy": "O 44%, F 33%"}, {"frequency_cm-1": 186, "symmetry": "A (∥ c)", "relative_intensity": 5, "raman_active": true, "kinetic_energy": "N 65%, H 17%", "motion": "shifts NH₄ groups"}, {"frequency_cm-1": 194, "symmetry": "E (⊥ c)", "relative_intensity": 2, "raman_active": true, "kinetic_energy": "F 62%, N 21%"}, {"frequency_cm-1": 235, "symmetry": "E (⊥ c)", "relative_intensity": 13, "raman_active": true, "kinetic_energy": "H 55%, F 26%, N 18%"}, {"frequency_cm-1": 287, "symmetry": "E (⊥ c)", "relative_intensity": 0, "raman_active": true, "kinetic_energy": "H 41%, O 21%, F 21%"}, {"frequency_cm-1": 343, "symmetry": "A (∥ c)", "relative_intensity": 0, "raman_active": true, "kinetic_energy": "H 98%", "motion": "turns NH₄ groups"}, {"frequency_cm-1": 350, "symmetry": "A (∥ c)", "relative_intensity": 0, "raman_active": true, "kinetic_energy": "F 75%, Be 20%"}, {"frequency_cm-1": 369, "symmetry": "E (⊥ c)", "relative_intensity": 5, "raman_active": true, "kinetic_energy": "O 53%, F 27%"}, {"frequency_cm-1": 407, "symmetry": "A (∥ c)", "relative_intensity": 0, "raman_active": true, "kinetic_energy": "F 42%, O 39%"}, {"frequency_cm-1": 593, "symmetry": "A (∥ c)", "relative_intensity": 0, "raman_active": true, "kinetic_energy": "O 69%, B 22%"}, {"frequency_cm-1": 655, "symmetry": "E (⊥ c)", "relative_intensity": 4, "raman_active": true, "kinetic_energy": "Be 71%, O 22%"}, {"frequency_cm-1": 719, "symmetry": "A (∥ c)", "relative_intensity": 0, "raman_active": true, "kinetic_energy": "B 48%, O 23%, Be 16%"}, {"frequency_cm-1": 744, "symmetry": "E (⊥ c)", "relative_intensity": 82, "raman_active": true, "kinetic_energy": "Be 71%, O 27%"}, {"frequency_cm-1": 805, "symmetry": "E (⊥ c)", "relative_intensity": 25, "raman_active": true, "kinetic_energy": "O 63%, Be 34%"}, {"frequency_cm-1": 827, "symmetry": "A (∥ c)", "relative_intensity": 30, "raman_active": true, "kinetic_energy": "Be 66%, O 18%"}, {"frequency_cm-1": 912, "symmetry": "A (∥ c)", "relative_intensity": 14, "raman_active": true, "kinetic_energy": "Be 71%, F 20%"}, {"frequency_cm-1": 990, "symmetry": "A (∥ c)", "relative_intensity": 0, "raman_active": true, "kinetic_energy": "O 93%"}, {"frequency_cm-1": 1303, "symmetry": "E (⊥ c)", "relative_intensity": 100, "raman_active": true, "kinetic_energy": "B 74%, O 25%", "motion": "stretches B–O"}, {"frequency_cm-1": 1445, "symmetry": "E (⊥ c)", "relative_intensity": 11, "raman_active": true, "kinetic_energy": "H 86%", "motion": "bends NH₄ groups"}, {"frequency_cm-1": 1525, "symmetry": "A (∥ c)", "relative_intensity": 9, "raman_active": true, "kinetic_energy": "H 87%", "motion": "bends NH₄ groups"}, {"frequency_cm-1": 1731, "symmetry": "E (⊥ c)", "relative_intensity": 0, "raman_active": true, "kinetic_energy": "H 100%", "motion": "bends NH₄ groups"}, {"frequency_cm-1": 3298, "symmetry": "E (⊥ c)", "relative_intensity": 93, "raman_active": true, "kinetic_energy": "H 91%", "motion": "stretches N–H antisymmetrically"}, {"frequency_cm-1": 3307, "symmetry": "A (∥ c)", "relative_intensity": 14, "raman_active": true, "kinetic_energy": "H 99%", "motion": "stretches N–H symmetrically"}, {"frequency_cm-1": 3552, "symmetry": "A (∥ c)", "relative_intensity": 13, "raman_active": true, "kinetic_energy": "H 93%", "motion": "stretches N–H antisymmetrically"}]}, "ground_state": {"method": "r²SCAN+rVV10", "program": "dft", "energy_above_hull_meV_per_atom": 0, "magnetic_order": "none"}, "notes_on_the_results": {"notes": ["The second strongest line, at 3298 cm⁻¹, is 93% as strong as the strongest, so a small error could make them change places.", "The Born charges, as means over directions and each element's atoms, are −0.57 for N, 0.47 for H, 1.82 for Be, 2.04 for B, −1.60 for O and −1.10 for F. A line's dipole needn't follow from the mean Born charges, since their principal values run from 0.29 to 0.91 for H, from 0.65 to 2.73 for B and from −2.34 to −0.81 for O."]}, "run_times": {"this_property": ["r²SCAN+rVV10 finite-difference Γ-point phonons with their ground state (13 atoms, 81 k-points): 35 s on 16 vCPUs (AMD EPYC).", "r²SCAN DFPT permittivity and Born charges with their ground state (13 atoms, 81 k-points, further k-points of its own for the field's response): 9 s on 16 vCPUs (AMD EPYC).", "Together these used 12 vCPU-minutes."]}}